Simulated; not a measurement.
{"defect": "a dangling bond on Si, backed by three Si", "passivant": "Al in place of the Si", "place": "0.8 Å into the Si₀.₇₅Ge₀.₂₅ from interface 2, strained Si₀.₇₅Ge₀.₂₅(001) under SiO₂", "stack": "SiO₂ on strained Si₀.₇₅Ge₀.₂₅(001)", "series": ["one dangling bond's passivants (at H110, a dangling bond on Si, backed by three Si) in a stack of SiO₂ on strained Si₀.₇₅Ge₀.₂₅(001), by the passivant", "Al in place of the Si on the dangling bonds in a stack of SiO₂ on strained Si₀.₇₅Ge₀.₂₅(001)"], "model": "The clean cell has 208 atoms and is 10.9 × 10.9 Å in the plane. It repeats 18 Å of Si₀.₇₅Ge₀.₂₅ and 12 Å of amorphous SiO₂, with no vacuum. In the plane the Si₀.₇₅Ge₀.₂₅ has r²SCAN's lattice constant of Si (a = 5.444 Å). The alloy is ordered, but its atoms that bond to the film's anions are all Si, and so are those that bear H. Its band edges are those of a 16-atom cell of another order, which in r²SCAN lay within 0.06 eV (about 10% of the gap) of the mean of six random 64-atom ones. The film is one small, fully bonded network of about 2.2 g/cm³, which stands in for the glass. The channel's atoms with one, two and three bonds to O number 2, 5 and 2 at interface 1, and 2, 5 and 0 at interface 2. The cell has the bonds of a model of SiO₂ on Si(001). That is one of 48 networks that were annealed by switching bonds under a model of springs, with six H atoms on chosen sorts of site. The learned potential PET-MAD relaxed the lowest, and r²SCAN chose among eight for a low energy, a clean gap, a small field in the channel and a usual density. The cell was aged until 47 anneals and pushes with PET-MAD proposed nothing that r²SCAN put 0.01 eV lower. r²SCAN then relaxed its atoms and its period. A real interface has many local structures, and this is only one. The disorder of so small a cell leaves a built-in field of about 0.5 V/nm in the film, in HSE06, which shifts its levels with depth. The alloy's order has two planes of pure Si and two of half Ge in turn, which a trend with depth will follow. The three planes beside interface 2 have no Ge.", "method": "Plane-wave PAW DFT in our DFT code, with waves that fade out about a cutoff of 510 eV and end at 561, the one k-point (¼, ¼, ¼) and 0.01 eV of Gaussian smearing. The meta-GGA r²SCAN and the screened hybrid HSE06 each relaxed all the atoms, at a fixed lattice. The learned potential PET-MAD, which knows no charge, relaxed 12 starts of the bare defect and 17 with the passivant, and proposed their forms. Rough neutral single points, and then the relaxed states' orbitals, suggested which charges could be stable with the Fermi level between about -1.6 and 2.5 eV on HSE06's scale below. No charge past ±4 was tried, nor past ±2 in a cell that differs from the clean one only by an O atom or an added H. r²SCAN relaxed the likeliest forms, and any that were built by rule, with the charge +1, 0 or −1 when bare and +2, +1, 0, −1 or −2 with the passivant. HSE06 relaxed the lowest of them, and further starts. Each charge's lowest state was then solved again with a free spin and a search for lower electronic states. A charge counts only if it stays at the defect, and its periodic images are removed by this study's own solution of Komsa and Pasquarello's model for layered dielectrics. The single points are only of the charges that HSE06 holds. So small a cell can't show a shallow level. A layer's band edges are calculated apart, in the same functional on a k-mesh, and lined up by the potential at its inner atoms. They are the bulk material's, and lack a thin layer's confinement, though a monolayer's are those of the lone sheet. A crystal's have r²SCAN's shift from spin–orbit coupling, which nothing else has, and a glass's lie in the tails of its bands. No energy has vibrations or temperature.", "known_errors": "Against 10 measured activation energies of H₂'s reaction with dangling bonds and of the H's loss, with zero-point terms, HSE06 was 0.35 eV off on average (16% of their size). That missed our marks, but beat predicting no change between like cases. The others' mean misses were: HISS 0.36 eV (17%), r²SCAN 0.39 eV (18%). At the Si and Ge of a channel, its barriers counted from H₂ in the gas were on average 0.33 eV too low (21%), and its energies to free an H atom 0.48 eV too high (18%). Some of the measured barriers count from H₂ dissolved in the oxide, which could move that first error by 0.1 eV (6%) either way. Those are all in Si, SiGe, SiC or SiO₂, and no other material's, passivant's or step's energy was checked. r²SCAN's anharmonic X–H stretches were on average 2.6% from 12 measured ones, some of them on free surfaces. That failed our check, as it did no better between like cases than predicting no change. Against 10 measured levels of dangling bonds at Si and SiC under SiO₂, HSE06 was 0.58 eV off on average (28% of the gap). That failed our check, as it did no better between like cases than predicting no change. On Si its +1/0 levels were on average 0.31 eV too low (28%), and its 0/−1 levels 0.13 eV too high (12%). On SiC those of a C adatom over a second-layer C, which may not be the measured centre, were 2.01 eV too high (62%). Against 46 measured levels of main-group defects in bulk crystals, placed in the middle of such stacks' channels, HSE06 gave a value for 43, and was 0.13 eV off on average (7% of the gap). That missed our marks, but beat predicting no change between like cases. Against 24 measured levels of transition metals placed likewise, HSE06 was 0.18 eV off on average (13% of the gap). That passed our check. Against 9 measured levels in insulators, which are less surely assigned, HSE06 gave a value for 7, and was 0.54 eV off on average (8% of the insulator's calculated gap), mostly too low. That missed our marks, but beat predicting no change between like cases. Against 36 measured valence offsets at insulators, HSE06 was 0.73 eV off on average (36% of their size), mostly too low. That missed our marks, but beat predicting no change between like cases. HSE06's isotropic hyperfine couplings were a median of 22% from 9 measured ones. That missed our marks, but beat predicting no change between like cases. A 4×4 k-mesh moved r²SCAN's formation energies of seven defects by up to 0.03 eV (about 1%) in a stack on Si that is 12 Å wide, and a Si vacancy's by 0.18 eV (about 5%) in one of 11 Å. The search for forms had one round unless the method says two, and it can miss a lower one, above all in a glass. After one round, a harder search put some charge over 0.1 eV lower in r²SCAN in 18 of 70 random defects, by 0.55 eV on average (19% of those formation energies) and up to 1.3. After two, a third round did so in 8 of 50 others, by 0.47 eV on average (23% of those formation energies) and up to 1.0. A state with fewer than two unpaired electrons had our DFT code's light search for lower electronic states, and its standard one lowered none of 180 such states. In 139 defects, VASP's r²SCAN levels on the same structures differed by 0.02 eV on average (0.8% of the first layer's HSE06 gap). In 73 cases drawn at random, a wider search from another seed found a passivated form over 0.1 eV lower in r²SCAN for 21, by up to 3.44 eV (74% of its binding energy). In 69 cases, VASP's r²SCAN binding energy on the same structures differed by 0.03 eV on average (0.5%).", "notes": ["At a level outside the gap of Si₀.₇₅Ge₀.₂₅, one of the two charges would in time give its carrier to those bands. It stays at the defect here, since this thin cell's gap is wider or its own atoms hold it."], "conventions": "Edges, levels and orbitals count from each functional's own valence edge of Si₀.₇₅Ge₀.₂₅, where that layer comes nearest to the bare defect. A built-in field makes that edge vary with depth, which moves any energy that changes the charge. A binding energy is what it takes to remove the passivant, and a reaction energy is negative where passivation gives energy off. A solid element has its r²SCAN structure, a dense k-mesh, and no spin unless it's Cr, Mn, Fe, Co or Ni. A hybrid's energy for a metal is a doubtful zero, as the program often warned there of an unstable state, and its search lowered Co and Ni by 0.1 to 0.3 eV an atom. An energy at an edge or at mid-gap has the Fermi level there in Si₀.₇₅Ge₀.₂₅, and each defect in its lowest held charge. Atoms keep their numbers in the clean stack, added ones follow those, and z runs across the layers. Each near atom is at its periodic image nearest the defect, so a bond may cross the cell's edge. An IAO charge is an atom's charge in our DFT code's intrinsic atomic orbitals.", "band_edges_eV": {"HSE06": {"Si₀.₇₅Ge₀.₂₅": {"valence": 0.0, "conduction": 0.91}, "amorphous SiO₂": {"valence": -4.39, "conduction": 3.08}}, "HISS": {"Si₀.₇₅Ge₀.₂₅": {"valence": 0.0, "conduction": 1.17}, "amorphous SiO₂": {"valence": -4.91, "conduction": 3.64}}, "TASK": {"Si₀.₇₅Ge₀.₂₅": {"valence": 0.0, "conduction": 0.84}, "amorphous SiO₂": {"valence": -4.13, "conduction": 4.37}}, "r²SCAN": {"Si₀.₇₅Ge₀.₂₅": {"valence": 0.0, "conduction": 0.57}, "amorphous SiO₂": {"valence": -3.77, "conduction": 2.59}}, "G₀W₀ from HSE06, in the bulk crystal, on HSE06's scale, with no like correction to the defect's levels": {"known_error": "G₀W₀'s edges aren't shown to be better than the hybrids'. It has no vertex terms or vibrations, its gap of Si is 1.41 eV, or 26% over the 1.12 measured at room temperature, and a start from r²SCAN made seven crystals' gaps 6 to 15% narrower.", "Si₀.₇₅Ge₀.₂₅": {"valence": -0.55, "conduction": 0.63}}}, "reaction_energy_at_mid-gap_eV": {"exchanging atoms with fcc Al and Si": {"HSE06": -0.28, "HISS": -0.36, "r²SCAN": -0.17}}, "effect on the gap of Si₀.₇₅Ge₀.₂₅": {"bare, it has a deep level in the gap; with the passivant, it is neutral across the gap": ["HSE06", "HISS", "TASK", "r²SCAN"]}, "lowest_held_charges_as_the_Fermi_level_rises_through_that_gap": {"bare": {"HSE06": ["0", "−1"], "HISS": ["0", "−1"], "TASK": ["0", "−1"], "r²SCAN": ["0", "−1"]}, "passivated": {"HSE06": ["0"], "HISS": ["0"], "TASK": ["0"], "r²SCAN": ["0"]}}, "charge_transition_levels_eV": {"bare": {"+1/0": {"HSE06": -0.31, "HISS": -0.24, "TASK": -0.58}, "0/−1": {"HSE06": 0.68, "HISS": 1.0, "TASK": 0.53, "r²SCAN": 0.44}}, "passivated": {"0/−1": {"HSE06": 1.12, "HISS": 1.42, "TASK": 0.99, "r²SCAN": 0.79}}}, "agreement_of_the_functionals": {"all_give_the_reaction_with_the_elements_one_sign": true}, "bare_at_mid-gap_in_HSE06": [{"charge": "0", "net_spin_moment_mu_B": 1, "atoms": [{"atom": "Si7", "bonds_angstrom": {"Si15": 2.346, "Si16": 2.351, "Si8": 2.411}, "bond_angles_degrees": [109.3, 109.7, 110.1], "iao_charge": -0.02, "iao_charge_in_the_clean_stack": 0.1}], "largest_move_of_a_host_atom_angstrom": {"within 5 Å": 0.09, "beyond": 0.06}, "hirshfeld_spins": {"Si7": 0.56}, "hyperfine_couplings_MHz": [{"atom": "Si7", "isotope": "Si-29", "isotropic": -278.1, "principal_values": [-415.8, -210.5, -208.0]}, {"atom": "Si23", "isotope": "Si-29", "isotropic": -43.3, "principal_values": [-47.4, -42.2, -40.4]}, {"atom": "Si24", "isotope": "Si-29", "isotropic": -38.6, "principal_values": [-42.5, -37.6, -35.8]}, {"atom": "Si8", "isotope": "Si-29", "isotropic": -15.1, "principal_values": [-25.7, -10.8, -8.6]}], "localised_orbitals": [{"eV": -0.5, "spin": "up", "filling": 1.0, "share_on_the_near_atoms": 0.47, "largest_shares": {"Si7": 0.24}}, {"eV": 0.91, "spin": "down", "filling": 0.0, "share_on_the_near_atoms": 0.67, "largest_shares": {"Si7": 0.34, "Si8": 0.06}}], "included_correction_for_periodic_images_eV": 0.0}], "passivated_in_HSE06": [{"charge": "0", "net_spin_moment_mu_B": 0, "atoms": [{"atom": "Al209", "bonds_angstrom": {"Si15": 2.396, "Si16": 2.397, "Si8": 2.493}, "bond_angles_degrees": [112.4, 113.2, 113.8], "iao_charge": 0.28}], "new_bonds_angstrom": {"Si8–Al209": 2.49, "Si15–Al209": 2.4, "Si16–Al209": 2.4}, "largest_move_of_a_host_atom_angstrom": {"within 5 Å": 0.14, "beyond": 0.15}, "included_correction_for_periodic_images_eV": 0.0, "near_atoms_angstrom": {"Al209": [0.0, 0.0, 0.0], "Si15": [-2.02, 0.83, 0.99], "Si16": [0.85, -1.97, 1.06], "Si8": [1.72, 1.78, -0.29], "Si23": [-0.64, 2.15, 2.41], "Si24": [2.2, -0.57, 2.39], "O175": [-2.24, -2.11, -1.27], "O185": [1.99, 2.27, -1.85], "O186": [-0.38, -2.04, -3.09], "Si14": [0.82, 3.46, 1.11], "Si11": [3.5, 0.85, 1.0], "Si32": [0.8, 0.8, 3.73], "Si128": [-1.98, -2.04, -2.87], "Si20": [-3.32, -0.6, 2.33], "Si4": [-3.59, 1.98, -0.32], "Si21": [-0.49, -3.27, 2.48], "Si6": [1.99, -3.64, -0.11]}}, {"charge": "−1", "net_spin_moment_mu_B": 1, "atoms": [{"atom": "Al209", "bonds_angstrom": {"Si15": 2.409, "Si16": 2.411, "Si8": 2.464}, "bond_angles_degrees": [109.3, 109.9, 110.5], "iao_charge": 0.0}], "new_bonds_angstrom": {"Si8–Al209": 2.46, "Si15–Al209": 2.41, "Si16–Al209": 2.41}, "largest_move_of_a_host_atom_angstrom": {"within 5 Å": 0.15, "beyond": 0.27}, "hirshfeld_spins": {"Al209": 0.32, "Si8": 0.05}, "hyperfine_couplings_MHz": [{"atom": "Al209", "isotope": "Al-27", "isotropic": 224.3, "principal_values": [191.6, 193.6, 287.5]}, {"atom": "Si23", "isotope": "Si-29", "isotropic": -50.5, "principal_values": [-52.4, -51.2, -47.9]}, {"atom": "Si24", "isotope": "Si-29", "isotropic": -46.2, "principal_values": [-47.9, -46.9, -43.7]}, {"atom": "Si16", "isotope": "Si-29", "isotropic": 13.2, "principal_values": [11.9, 12.9, 14.9]}], "localised_orbitals": [{"eV": 1.1, "spin": "up", "filling": 1.0, "share_on_the_near_atoms": 0.6, "largest_shares": {"Al209": 0.28, "Si8": 0.06}}], "included_correction_for_periodic_images_eV": 0.0}], "charges_tried_and_not_held_with_the_passivant": {"HSE06": {"−2": "an electron lay in the stack's own empty states, wholly or in part"}, "r²SCAN": {"+2": "a hole lay in the stack's own filled states, wholly or in part", "+1": "a hole lay in the stack's own filled states, wholly or in part", "−2": "an electron lay in the stack's own empty states, wholly or in part"}}, "run_times": ["r²SCAN relaxation in our DFT code, 10 runs (207 to 208 atoms): 37 to 139 s each on 16 vCPUs (AMD EPYC).", "search of the defect's forms with the learned potential PET-MAD, 2 runs (207 atoms): 106 to 136 s each on 16 vCPUs (AMD EPYC, Intel Xeon).", "r²SCAN single point with a search for lower states in our DFT code, 6 runs (207 to 208 atoms): 78 to 236 s each on 16 vCPUs (AMD EPYC).", "r²SCAN rough single points on the proposed forms in our DFT code, 3 runs (207 atoms): 39 to 91 s each on 16 vCPUs (AMD EPYC, AMD EPYC 9755).", "HSE06 relaxation in our DFT code, 3 runs (207 to 208 atoms): 174 to 420 s each on 16 vCPUs (AMD EPYC).", "HSE06 single point with a search for lower states in our DFT code, 3 runs (207 to 208 atoms): 33 to 34 s each on one H100.", "HSE06 relaxation in our DFT code (207 atoms): 17 s on one H200.", "HSE06 single point with a search for lower states in our DFT code, 3 runs (207 atoms): 27 to 39 s each on one H200.", "HISS single point with a search for lower states in our DFT code, 4 runs (207 to 208 atoms): 49 to 67 s each on one H200.", "TASK single point with a search for lower states in our DFT code, 4 runs (207 to 208 atoms): 84 to 272 s each on 16 vCPUs (AMD EPYC).", "r²SCAN relaxation in our DFT code, 10 runs (207 atoms): 11 to 19 s each on one H100.", "r²SCAN single point with a search for lower states in our DFT code, 2 runs (207 atoms): 12 s each on one H100.", "HSE06 relaxation in our DFT code, 3 runs (207 atoms): 16 to 21 s each on one H100.", "HISS single point with a search for lower states in our DFT code, 2 runs (207 atoms): 45 to 46 s each on one H100.", "TASK single point with a search for lower states in our DFT code, 2 runs (207 atoms): 11 to 14 s each on one H100."]}